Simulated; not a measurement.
{"formula": "C14H13N5O5S", "space_group": "P-1", "property": "band gap", "method": {"name": "HSE06, without phonons or spin–orbit coupling, but for the values that name the coupling", "program": "dft", "known_error": ""}, "notes": ["Coordinates of k are in the reciprocal axes of the conventional cell."], "structure": {"cell": {"a": 8.706, "b": 8.635, "c": 11.342, "alpha": 76.56, "beta": 71.03, "gamma": 63.38}, "sites": [["C", "2i", 0.0148, 0.0267, 0.2386], ["C", "2i", 0.0315, 0.277, 0.4757], ["C", "2i", 0.0366, 0.6666, 0.0924], ["C", "2i", 0.043, 0.0754, 0.6597], ["C", "2i", 0.0593, 0.819, 0.4233], ["C", "2i", 0.1829, 0.0214, 0.2228], ["C", "2i", 0.2263, 0.8137, 0.407], ["C", "2i", 0.2651, 0.5808, 0.1684], ["C", "2i", 0.2802, 0.6885, 0.0583], ["C", "2i", 0.2865, 0.9176, 0.3063], ["C", "2i", 0.3196, 0.51, 0.755], ["C", "2i", 0.3917, 0.5117, 0.2398], ["C", "2i", 0.433, 0.8548, 0.8984], ["C", "2i", 0.4466, 0.3298, 0.9266], ["H", "2i", 0.0635, 0.8935, 0.8279], ["H", "2i", 0.0513, 0.5012, 0.2644], ["H", "2i", 0.0895, 0.3191, 0.9161], ["H", "2i", 0.1926, 0.5556, 0.8242], ["H", "2i", 0.2325, 0.1005, 0.1441], ["H", "2i", 0.2793, 0.2928, 0.4316], ["H", "2i", 0.3065, 0.7313, 0.4714], ["H", "2i", 0.3317, 0.8719, 0.8549], ["H", "2i", 0.3281, 0.4087, 0.708], ["H", "2i", 0.3337, 0.6172, 0.6867], ["H", "2i", 0.4161, 0.9164, 0.2933], ["H", "2i", 0.4093, 0.9805, 0.9221], ["H", "2i", 0.4363, 0.1986, 0.1659], ["O", "2i", 0.0339, 0.6143, 0.6047], ["O", "2i", 0.2868, 0.1613, 0.6911], ["O", "2i", 0.3203, 0.2874, 0.9656], ["O", "2i", 0.3851, 0.9159, 0.571], ["O", "2i", 0.3834, 0.4226, 0.3421], ["N", "2i", 0.1057, 0.5697, 0.1887], ["N", "2i", 0.1392, 0.7418, 0.0104], ["N", "2i", 0.2007, 0.2267, 0.4852], ["N", "2i", 0.4221, 0.7333, 0.0107], ["N", "2i", 0.4624, 0.4434, 0.8183], ["S", "2i", 0.2534, 0.0829, 0.6084]], "relaxed_in": "r²SCAN+rVV10", "starting_structure": "a measured one from the Crystallography Open Database"}, "values": {"band_gap_eV": 3.37, "gap_type": "indirect", "valence_top_at": "zone-boundary point k = (0, 0.5, 0)", "conduction_bottom_at": "zone-boundary point k = (0.5, 0, 0)", "least_direct_gap_eV": 3.42, "least_direct_gap_at": "zone-boundary point k = (0, 0.5, 0)", "band_gap_with_spin_orbit_eV": 3.37}, "ground_state": {"method": "r²SCAN+rVV10", "program": "dft", "energy_above_hull_meV_per_atom": 210, "band_gap_eV": 2.56, "magnetic_order": "none"}, "notes_on_the_results": {"notes": ["Spin–orbit coupling doesn't change the gap in r²SCAN on this structure, and so is taken not to change HSE06's."]}, "run_times": {"this_property": ["HSE06 single point with band energies (76 atoms, 12 k-points, bands at 6 k-points): 27 s on 32 vCPUs (AMD EPYC).", "r²SCAN single point, 2 runs (76 atoms): 16 s (18 k-points) and 38 s (60 k-points) on 16 vCPUs (Intel Xeon).", "r²SCAN single point with band energies, 2 runs (76 atoms, 18 k-points): 45 s (bands at 45 k-points) and 73 s (bands at 95 k-points) on 16 vCPUs (Intel Xeon).", "r²SCAN+SOC single point with band energies (76 atoms, 18 k-points, with a search for the band edges over many further k-points): 74 s on 16 vCPUs (Intel Xeon).", "Together these used 80 vCPU-minutes.", "Of these, the runs added for a study of the band edges with spin–orbit coupling (methods run: r²SCAN, r²SCAN+SOC) used 66 vCPU-minutes.", "A calculation may also rest on runs that weren't added for it."]}}